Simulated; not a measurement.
{"formula": "PbPo", "space_group": "Fm-3m", "property": "effective masses", "method": {"name": "r²SCAN+rVV10 without spin–orbit coupling or phonons, as the bare bands' conductivity masses, averaged over each edge's carriers at 300 K", "program": "The DFT code and BoltzTraP2 26.3.1", "known_error": "In our tests on two lead chalcogenides, of whose gaps spin–orbit coupling takes much, masses without it were about four times the measured ones or more."}, "notes": ["The distance to the next band is the least at one k-point, among the states within 0.1 eV of the edge.", "The remaining notes are on the crystal's structure and ground state.", "Rough estimates, from structures that learned potentials relaxed, put some other structures of this formula higher, and DFT didn't calculate them.", "Nearly all the compounds of Po from which the hull is built are copies of like elements' compounds, so a missing competing phase is likelier than usual.", "Without spin–orbit coupling, the gap in r²SCAN+rVV10 of a compound of Pb, Bi or Po can be far wider than the real one, as it is in PbTe and Bi₂Te₃.", "With spin–orbit coupling a gap in r²SCAN+rVV10 is usually too narrow, so it needn't be nearer the real one than the gap without."], "caution": "Some of these results are doubtful; see the notes after them.", "values": {"electron_mass_mₑ": 0.12, "electron_density_of_states_mass_mₑ": 0.3, "effective_density_of_conduction_states_at_300_K_per_cm3": 4.2e+18, "conduction_bottom_at": "L", "distance_to_the_next_conduction_band_eV": 0.75, "hole_mass_mₑ": 0.15, "hole_density_of_states_mass_mₑ": 0.53, "effective_density_of_valence_states_at_300_K_per_cm3": 9.8e+18, "valence_top_at": "L", "distance_to_the_next_valence_band_eV": 0.65}, "structure": {"cell": {"a": 6.618}, "sites": [["Pb", "4a", 0, 0, 0], ["Po", "4b", 0.5, 0.5, 0.5]], "relaxed_in": "r²SCAN+rVV10", "starting_structure": "a measured one from the Crystallography Open Database"}, "ground_state": {"method": "r²SCAN+rVV10", "program": "dft", "energy_above_hull_meV_per_atom": 0, "magnetic_order": "none"}, "notes_on_the_results": {"notes": ["Spin–orbit coupling, which is left out, takes much of HSE06's gap, so the real masses may be far from these, and even several times lighter.", "With spin–orbit coupling HSE06 leaves little or no gap, so the real crystal may be a semimetal without these band edges."]}, "run_times": {"this_property": ["r²SCAN+rVV10 single point with band energies, 6 runs (2 atoms, 7×7×7 k-mesh): from 3 s (bands at 35 k-points) to 9 s (bands at 320 k-points) on 4 vCPUs (AMD EPYC), summing to 39 s.", "BoltzTraP2, band interpolation and Boltzmann transport (2 atoms, 2 bands, 675 irreducible k-points): 36 s on 4 vCPUs (AMD EPYC).", "Together these used 5.0 vCPU-minutes."]}}